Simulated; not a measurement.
{"formula": "Cu2SiSeS2", "space_group": "Imm2", "property": "point defect", "of": {"defect": "S vacancy"}, "method": {"name": "r²SCAN supercell at one k-point, searched from several starting structures in PBEsol, corrected for its size, and set against HSE06's band edges", "program": "VASP 6.6.1, with our DFT code for the band edges and the permittivity, and pydefect 0.10.1 for the correction", "known_error": "Seven anion vacancies' levels were 0.6 eV from measured ones on average; formation energies were 0.5 eV off for Schottky and Frenkel pairs, nearly all in halides, and a like calculation of neutral oxygen vacancies was 0.8 eV off."}, "notes": ["Charges from +2 to −2 were calculated, in a supercell of 54 atoms whose images lie 11.1 Å apart. There, at one mean-value k-point, away from Γ, VASP relaxed twelve defect structures with PBEsol, and then, with r²SCAN, the best at each charge that the defect held. A relaxation stops, often at its first step in the second functional, once it is predicted to gain under 4 meV more in the first or 8 meV in the second, and that gain is counted. One that runs out of steps may have up to 50 meV left. The size correction (after Kumagai and Oba) uses a static permittivity of 9.8 to 12.5 by axis.", "The remaining notes are on the crystal's structure and ground state.", "r²SCAN puts Cu's and Ag's filled d levels too high, so such a compound's gap is typically 0.6 to 1.1 eV too narrow, and can close."], "caution": "Some of these results are doubtful; see the notes after them.", "structure": {"cell": {"a": 3.745, "b": 11.056, "c": 5.371}, "sites": [["Cu", "4d", 0, 0.3252, 0], ["Si", "2a", 0, 0, 0.0602], ["Se", "2b", 0, 0.5, 0.2856], ["S", "4d", 0, 0.1631, 0.2632]], "relaxed_in": "r²SCAN", "starting_structure": "a calculated one, made by putting other elements into a structure from the Materials Project or the Crystallography Open Database and relaxing it with the learned potential PET-OMat"}, "values": {"host_band_gap_eV": 1.26, "stable_charges": [0], "transition_levels": [], "formation_energy_with_fermi_level_at_valence_band_top_eV": {"0": 1.61, "-1": 2.96, "-2": 4.84}, "formation_energy_with_fermi_level_in_mid_gap_eV": 1.61, "growth_for_these_energies": {"favours_the_defect": "most", "chemical_potentials_from_elements_at_0_K_eV": {"S": -0.99}, "in_equilibrium_with": ["solid Cu₄Si from our own calculations", "solid SiSe₂ (structure by analogy)"]}}, "ground_state": {"method": "r²SCAN", "program": "our DFT code", "energy_above_hull_meV_per_atom": 5, "magnetic_order": "none"}, "notes_on_the_results": {"notes": ["Aligned by the mean electrostatic potential, HSE06's valence-band top lies 0.69 eV below r²SCAN's, and its conduction-band bottom 0.07 eV above r²SCAN's, whose gap is 0.50 eV with the supercell's settings. Unless it is said below, a deep level stays put while those edges move, so its depth changes by that edge's shift.", "The defect is neutral at every Fermi level, with no level in the gap. No negative state was found to be stable in the gap (though the crossing (0/−1) lies only 0.08 eV inside the conduction band).", "At a charge of 0, its nearest Si (at first 2.11 Å away) moves about 0.5 Å inwards, and its 3 nearest Cu (at first 2.27 Å away) move by 0.3 to 0.8 Å inwards.", "These energies put the crystal 5 meV per atom above its competing phases of other formulas, which is within the functional's error, so it is taken as level with them, which narrows the chemical potentials' range or fixes them.", "Another form of this crystal is 5 meV per atom lower, so this one may be unstable to a distortion that this supercell can't hold."]}, "run_times": {"this_property": ["Our DFT code, r²SCAN single point (6 atoms, 72 k-points): 6 s on 4 vCPUs (Intel Xeon 6975P-C).", "Our DFT code, HSE06 single point with band energies (6 atoms, 135 k-points, bands at 1 k-point): 36 s on 16 vCPUs (AMD EPYC).", "Our DFT code, r²SCAN single point with band energies (6 atoms, 243 k-points, bands at 4 k-points): 10 s on 4 vCPUs (AMD EPYC).", "Our DFT code, r²SCAN DFPT Γ-point phonons, permittivity and Born charges with their ground state (6 atoms, 320 k-points, further k-points of its own for the field's response): 2.4 min on 4 vCPUs (Intel Xeon 6975P-C).", "pydefect, finite-size charge corrections, 11 runs: 2 to 3 s each on 4 vCPUs, summing to 25 s.", "Its runs, timed or not, include those on the perfect crystal, and any on an element, but not those behind its hull of competing phases."]}}